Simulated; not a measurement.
{"formula": "CaMnSiO4(OH)", "space_group": "P2_12_12_1", "property": "Bader charges", "method": {"name": "r²SCAN+U (U = 1.7 eV on Mn), with Bader's analysis of the density", "program": "our DFT code", "known_error": "In our tests on over 100 crystals, our DFT code's and VASP's mean charges of an element differed by 0.01 e in the median, and by about 0.3 e at most, in perchlorates, where our DFT code's match a calculation with all the electrons."}, "notes": ["Sites are numbered by element in the order of the structure's list, and are given only where an element's atoms differ by 0.05 e or more.", "A Bader charge is not an oxidation state: in a salt it's usually smaller, and in an alloy it also counts how the atoms share the space.", "Our own script averages the atoms' charges, and gives any maximum of the density on a bond between two like atoms of a non-metal or metalloid to those atoms.", "The remaining notes are on the crystal's structure and ground state.", "In our tests on oxides, the gap in r²SCAN with a U missed measured ones by 0.5 eV on average, and was about as often too wide as too narrow.", "r²SCAN+U can choose the wrong magnetic order, or give one to a crystal that really has none."], "values": {"mean_charges_e": {"Ca": 1.64, "Mn": 1.86, "H": 0.67, "Si": 3.31, "O": -1.49}, "charges_of_unlike_sites_e": {"O1": -1.22, "O2": -1.58, "O3": -1.55, "O4": -1.57, "O5": -1.56}, "mean_basin_volumes_Å3": {"Ca": 11.6, "Mn": 7.7, "H": 1.1, "Si": 2.9, "O": 13.8}}, "structure": {"cell": {"a": 5.856, "b": 7.237, "c": 8.714}, "sites": [["Ca", "4a", 0.0203, 0.1224, 0.3222], ["Mn", "4a", 0.2468, 0.2567, 0.9966], ["H", "4a", 0.0259, 0.9277, 0.9757], ["Si", "4a", 0.0114, 0.6315, 0.8185], ["O", "4a", 0.0024, 0.1071, 0.0591], ["O", "4a", 0.0096, 0.9566, 0.5643], ["O", "4a", 0.0793, 0.7992, 0.9408], ["O", "4a", 0.2271, 0.1599, 0.7751], ["O", "4a", 0.2382, 0.6236, 0.7092]], "relaxed_in": "r²SCAN+U (U = 1.7 eV on Mn)", "starting_structure": "a measured one from the Crystallography Open Database"}, "ground_state": {"method": "r²SCAN+U", "program": "our DFT code", "energy_above_hull_meV_per_atom": 0, "magnetic_order": "ferromagnetic"}, "notes_on_the_results": {"notes": ["The remaining notes are on the crystal's structure and ground state.", "The gap depends on the magnetic order: on the k-points of the final runs in r²SCAN+U, an order with opposed spins at +1.3 meV per Mn has a gap about 0.3 eV wider than the given order's."]}, "run_times": {"this_property": ["Our DFT code, r²SCAN+U single point with Bader charges (36 atoms, 128 k-points, spin-polarised): 84 s on 16 vCPUs (AMD EPYC)."]}}